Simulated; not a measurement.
{"material": "amorphous SiO₂/largely crystalline HfO₂ with an oxide layer of 75% Ac and 25% Pm", "family": "dipole layers between amorphous silica and largely crystalline hafnia", "design": {"dopant": "Ac", "codopant": "Pm", "share": 25}, "added_cations_1e14_per_cm2": {"Ac": 5.44, "Pm": 1.81}, "method": "Learned potentials made this structure. NEP89 quenched the two films, and PET-MAD relaxed them, and then, with every mass set to 25 u, melted the middle of the stack at 5000 K, held it at 3200 K for 4.5 ps, cooled it to 1400 K in 9 ps and then to 100 K, and relaxed it. r²SCAN in our DFT code at 500 eV (PAW, Γ point, dipole correction) then relaxed it for up to 12 steps, towards 0.12 eV/Å. Atoms tagged 0 stayed where the potentials put them, and those tagged 2 moved as one body. The undoped stacks' and crystalline oxides' values were calculated beforehand in our DFT code, with the same PAW files. A threshold shift is the vacuum step of a blank, which is the same stack with a layer of HfO₂, less this stack's. The learned potential is poor for open 4f shells, so it melted La in place of Pm, and only the DFT relaxation tells the two apart. There Pm is trivalent, with its 4f electrons held in the core, so their levels are left out of the gap.", "check_against_measurements": "This method missed its check: for six elements, differences between mean shifts were 0.32 V off, where 0.25 was allowed and predicting no change gives 0.44. That supports a large change's direction, and not its size. The other quantities are unchecked. No measured shift was compared for Ac. No measured shift was compared for Pm.", "limits": "There is no silicon channel, gate metal or fixed charge, and the layer was put at the interface by hand. The potentials have no explicit long-range electrostatics. PET-MAD's energies favour large dipoles more than r²SCAN's do, so it probably exaggerates differences between layers. The slab's free faces can set its gap. The melt's height is fixed by an assumed volume for each oxide, which the added thickness mostly repeats.", "note": "This is one small glass. Its step scatters from glass to glass by 0.6 to 1.2 V, depending on the layer, so only the mean of many is a prediction. A state's shares are as our DFT code divides it among the atoms, and another division would give other shares.", "caution": "Some of these results are doubtful; see the notes after them.", "zero_of_the_shifts": "The blank only adds HfO₂ to HfO₂, which should shift nothing, yet its vacuum step lies 0.26 ± 0.05 V from that of the stack with no layer, for an unknown cause. So the zero of these shifts is unsure by about that much, and those from the blank were mostly more negative than the measured ones.", "threshold_shift_of_all_cells_V": {"mean": -0.536, "standard_error": 0.059, "cells": 127, "mean_from_the_stack_with_no_layer": -0.267}, "r2SCAN": {"vacuum_step_hafnia_less_silica_eV": -1.442, "slab_gap_eV": 3.744, "highest_filled_state_shares": {"Si": 0.02, "O": 0.96, "Hf": 0.0, "Ac": 0.02, "Pm": 0.0}, "lowest_empty_state_shares": {"Si": 0.0, "O": 0.4, "Hf": 0.6, "Ac": 0.0, "Pm": 0.0}, "threshold_shift_V": -0.862, "largest_force_left_eV_per_angstrom": 0.703, "dopants": {"Ac": {"effective_coordination_number": 5.89, "oxygen_bond_angstrom": 2.57, "share_of_its_oxygens_on_Si": 0.72, "share_of_its_oxygens_on_Hf": 0.34}, "Pm": {"effective_coordination_number": 6.17, "oxygen_bond_angstrom": 2.412, "share_of_its_oxygens_on_Si": 0.55, "share_of_its_oxygens_on_Hf": 0.55}}, "Si_O_Si_bridges": 39, "oxygens_on_one_Si": 18, "O_O_bonds": 0}, "structure_from_the_learned_potentials": {"cell_angstrom": [10.5, 10.5, 30.0], "elements": "Si O Si Si Si O O Si O O Si O O O O O Si O Si O O O O Si O Si Si O O O O Si O O O Si Si Si O O O Si Si Si Si O Si O O O O O O Si O O Si O O O O O O O O O Si O O Si O O Hf Hf O O O O Hf O Hf O O O O O O O Hf O O O O Hf Hf O O O Hf Hf O O Hf Hf O O O Hf O O O O O O O Hf Hf O Hf O O O O O O O O Hf O Hf O Hf Hf O O Hf O Hf O Hf O Hf Hf O Ac O O Pm O O O O Pm O Ac Ac Ac Ac O Ac O O O O", "tags": "00010100000110000111010101100011010000111011011010101100001101001110101121222121112211121121222212212221221122112221221111221112121121122122111111111111111111111111", "positions_angstrom": [[4.517, 4.554, 6.371], [3.075, 4.313, 7.064], [4.161, 9.939, 6.388], [8.652, 5.618, 14.038], [8.043, 7.101, 6.454], [4.407, 0.57, 10.347], [4.951, 3.144, 5.715], [3.866, 0.668, 8.869], [1.1, 3.578, 8.731], [8.564, 9.489, 8.82], [5.426, 1.963, 6.732], [9.763, 0.012, 11.264], [7.746, 2.376, 12.535], [9.339, 2.092, 8.459], [1.422, 2.11, 6.624], [8.844, 5.83, 5.857], [1.598, 0.598, 7.204], [9.912, 6.606, 14.373], [1.904, 1.93, 14.057], [7.868, 8.672, 11.219], [9.036, 8.365, 6.516], [4.737, 4.178, 11.661], [6.899, 2.22, 7.297], [6.67, 1.479, 13.438], [2.257, 0.732, 8.683], [5.781, 5.372, 11.267], [9.155, 9.211, 10.389], [7.51, 6.721, 7.951], [4.508, 1.939, 8.085], [8.569, 0.456, 6.562], [2.834, 8.446, 10.808], [1.338, 8.007, 11.254], [5.689, 4.797, 7.478], [4.557, 5.024, 14.121], [2.621, 10.382, 6.169], [6.006, 6.187, 8.25], [9.541, 4.578, 6.573], [8.461, 1.982, 7.078], [5.224, 6.64, 12.184], [5.648, 6.112, 9.824], [0.029, 8.308, 10.247], [9.264, 9.726, 7.352], [4.403, 3.665, 13.164], [2.77, 5.845, 17.185], [1.624, 3.633, 7.178], [2.854, 1.087, 15.064], [0.115, 10.364, 12.669], [5.227, 0.574, 5.917], [7.234, 4.679, 11.3], [0.638, 4.596, 6.314], [0.745, 2.853, 14.684], [5.017, 7.252, 7.529], [0.52, 8.755, 17.069], [4.554, 6.67, 13.707], [9.304, 4.631, 8.206], [4.519, 5.859, 5.38], [5.155, 7.275, 5.903], [0.322, 10.137, 7.397], [1.718, 6.215, 16.023], [3.05, 7.188, 13.781], [6.736, 7.377, 5.519], [3.708, 4.486, 17.112], [4.384, 8.617, 5.482], [4.37, 9.854, 8.028], [1.239, 6.452, 11.661], [9.532, 3.471, 10.651], [8.42, 3.686, 11.816], [8.979, 3.137, 6.056], [3.732, 7.176, 17.278], [10.008, 3.449, 9.091], [2.884, 3.121, 13.28], [9.254, 4.482, 12.983], [3.827, 2.935, 23.1], [2.096, 6.764, 20.477], [9.07, 1.524, 22.614], [3.829, 1.563, 24.574], [2.08, 4.053, 22.798], [5.215, 2.48, 18.879], [0.328, 2.939, 23.095], [3.758, 5.415, 20.632], [5.528, 1.198, 20.439], [9.054, 7.793, 18.964], [5.576, 1.525, 22.614], [3.825, 6.823, 24.545], [7.261, 2.575, 20.778], [0.285, 7.945, 20.89], [8.894, 5.16, 18.846], [2.082, 9.31, 22.786], [5.611, 6.485, 20.511], [7.327, 0.091, 20.781], [7.328, 4.384, 24.618], [5.636, 5.088, 18.929], [3.824, 4.381, 24.62], [0.331, 8.193, 23.066], [5.576, 5.531, 24.184], [9.076, 4.05, 22.803], [7.442, 6.424, 13.472], [3.833, 9.619, 24.604], [9.08, 0.269, 24.192], [0.184, 9.081, 19.03], [5.575, 4.051, 22.808], [0.33, 4.383, 24.613], [7.33, 8.19, 23.07], [3.826, 3.978, 19.229], [0.327, 6.823, 24.538], [5.573, 6.778, 22.592], [3.766, 9.934, 17.083], [9.044, 6.441, 20.527], [5.585, 9.308, 22.789], [2.08, 6.783, 22.588], [2.056, 5.553, 18.666], [5.815, 7.785, 18.857], [7.325, 1.565, 24.575], [0.332, 9.621, 24.604], [0.329, 1.564, 24.565], [9.106, 1.249, 20.443], [3.832, 8.191, 23.068], [7.325, 6.823, 24.546], [7.323, 3.846, 19.15], [3.964, 7.918, 20.853], [7.318, 5.346, 20.782], [0.37, 5.436, 20.526], [9.072, 6.78, 22.588], [7.334, 9.62, 24.609], [7.842, 7.636, 16.281], [9.156, 2.583, 18.921], [0.542, 0.218, 20.206], [2.079, 5.531, 24.177], [2.127, 8.347, 19.153], [7.325, 2.937, 23.101], [0.283, 2.635, 20.95], [7.387, 9.171, 19.343], [9.077, 5.531, 24.179], [3.662, 0.168, 20.104], [7.338, 7.897, 20.943], [5.582, 0.269, 24.193], [2.083, 1.527, 22.612], [0.271, 3.937, 19.109], [9.08, 9.308, 22.787], [2.083, 0.269, 24.19], [7.036, 3.344, 17.222], [2.106, 1.454, 20.552], [4.079, 8.995, 18.816], [5.393, 7.582, 14.715], [4.996, 1.545, 16.516], [5.387, 2.523, 13.721], [0.105, 4.141, 17.174], [9.825, 6.547, 16.827], [2.084, 2.808, 19.024], [3.859, 2.649, 20.979], [6.234, 0.062, 12.83], [0.937, 8.933, 12.62], [2.372, 8.813, 15.614], [8.981, 10.355, 18.844], [6.121, 6.103, 16.558], [7.772, 8.77, 13.975], [1.348, 5.332, 13.599], [5.131, 9.004, 10.871], [1.256, 1.026, 12.864], [9.153, 2.618, 16.064], [5.823, 10.372, 18.748], [8.339, 4.834, 15.426], [7.107, 1.239, 15.006], [9.638, 10.316, 13.953]]}, "structure_after_r2SCAN": {"cell_angstrom": [10.5, 10.5, 30.0], "elements": "Si O Si Si Si O O Si O O Si O O O O O Si O Si O O O O Si O Si Si O O O O Si O O O Si Si Si O O O Si Si Si Si O Si O O O O O O Si O O Si O O O O O O O O O Si O O Si O O Hf Hf O O O O Hf O Hf O O O O O O O Hf O O O O Hf Hf O O O Hf Hf O O Hf Hf O O O Hf O O O O O O O Hf Hf O Hf O O O O O O O O Hf O Hf O Hf Hf O O Hf O Hf O Hf O Hf Hf O Ac O O Pm O O O O Pm O Ac Ac Ac Ac O Ac O O O O", "tags": "00010100000110000111010101100011010000111011011010101100001101001110101121222121112211121121222212212221221122112221221111221112121121122122111111111111111111111111", "positions_angstrom": [[4.517, 4.554, 6.371], [3.075, 4.313, 7.064], [4.161, 9.939, 6.388], [8.679, 5.389, 14.128], [8.043, 7.101, 6.454], [4.392, 0.54, 10.341], [4.951, 3.144, 5.715], [3.866, 0.668, 8.869], [1.1, 3.578, 8.731], [8.564, 9.489, 8.82], [5.426, 1.963, 6.732], [9.893, -0.11, 11.148], [7.758, 2.138, 12.156], [9.339, 2.092, 8.459], [1.422, 2.11, 6.624], [8.844, 5.83, 5.857], [1.598, 0.598, 7.204], [9.961, 6.373, 14.28], [2.166, 1.67, 13.762], [8.11, 8.449, 11.235], [9.036, 8.365, 6.516], [4.89, 4.079, 11.517], [6.899, 2.22, 7.297], [6.746, 1.233, 13.109], [2.257, 0.732, 8.683], [5.894, 5.31, 11.196], [9.268, 9.097, 10.301], [7.51, 6.721, 7.951], [4.508, 1.939, 8.085], [8.569, 0.456, 6.562], [2.852, 8.235, 10.553], [1.363, 7.797, 10.991], [5.689, 4.797, 7.478], [4.698, 4.856, 13.972], [2.621, 10.382, 6.169], [6.006, 6.187, 8.25], [9.541, 4.578, 6.573], [8.461, 1.982, 7.078], [5.42, 6.569, 12.13], [5.684, 6.093, 9.8], [0.103, 8.21, 9.968], [9.264, 9.726, 7.352], [4.575, 3.502, 13.007], [2.913, 5.385, 16.842], [1.624, 3.633, 7.178], [3.126, 0.87, 14.774], [0.331, 10.181, 12.491], [5.227, 0.574, 5.917], [7.369, 4.672, 11.215], [0.638, 4.596, 6.314], [0.931, 2.558, 14.288], [5.017, 7.252, 7.529], [0.822, 8.173, 16.726], [4.596, 6.508, 13.559], [9.304, 4.631, 8.206], [4.519, 5.859, 5.38], [5.155, 7.275, 5.903], [0.322, 10.137, 7.397], [1.89, 5.715, 15.635], [3.054, 6.869, 13.424], [6.736, 7.377, 5.519], [3.902, 4.082, 16.844], [4.384, 8.617, 5.482], [4.37, 9.854, 8.028], [1.186, 6.233, 11.301], [9.647, 3.469, 10.664], [8.436, 3.558, 11.737], [8.979, 3.137, 6.056], [3.835, 6.739, 16.924], [10.008, 3.449, 9.091], [3.078, 2.922, 13.013], [9.137, 4.188, 13.078], [4.126, 2.414, 22.707], [2.345, 6.287, 20.103], [9.369, 1.003, 22.222], [4.128, 1.041, 24.181], [2.379, 3.531, 22.405], [5.542, 1.968, 18.562], [0.627, 2.417, 22.702], [4.009, 4.937, 20.149], [5.915, 0.626, 20.057], [9.501, 7.191, 18.575], [5.875, 1.003, 22.221], [4.124, 6.301, 24.152], [7.569, 2.063, 20.413], [0.578, 7.458, 20.551], [9.178, 4.632, 18.502], [2.381, 8.788, 22.393], [5.913, 5.977, 20.126], [7.651, -0.422, 20.265], [7.627, 3.862, 24.226], [5.976, 4.568, 18.531], [4.123, 3.859, 24.227], [0.63, 7.671, 22.673], [5.875, 5.009, 23.791], [9.375, 3.528, 22.41], [7.388, 6.201, 13.772], [4.132, 9.097, 24.211], [9.38, -0.253, 23.799], [0.486, 8.581, 18.652], [5.874, 3.529, 22.415], [0.629, 3.862, 24.22], [7.629, 7.668, 22.677], [4.178, 3.44, 18.855], [0.626, 6.301, 24.145], [5.872, 6.256, 22.199], [3.878, 9.487, 16.81], [9.296, 5.91, 20.162], [5.884, 8.786, 22.396], [2.379, 6.261, 22.195], [2.053, 5.23, 18.252], [5.942, 7.249, 18.506], [7.624, 1.043, 24.182], [0.631, 9.099, 24.211], [0.629, 1.042, 24.172], [9.388, 0.677, 20.02], [4.131, 7.669, 22.675], [7.624, 6.302, 24.154], [7.624, 3.281, 18.739], [4.234, 7.406, 20.535], [7.586, 4.806, 20.447], [0.633, 4.915, 20.243], [9.371, 6.258, 22.196], [7.633, 9.098, 24.216], [7.84, 7.777, 16.572], [9.485, 2.052, 18.549], [0.853, -0.258, 19.808], [2.378, 5.009, 23.784], [2.416, 7.919, 18.874], [7.624, 2.415, 22.708], [0.61, 2.14, 20.584], [7.702, 8.525, 18.564], [9.376, 5.009, 23.786], [3.993, -0.311, 19.795], [7.648, 7.366, 20.434], [5.882, -0.253, 23.8], [2.382, 1.005, 22.22], [0.563, 3.454, 18.782], [9.379, 8.786, 22.394], [2.382, -0.253, 23.797], [7.349, 2.611, 16.896], [2.409, 0.983, 20.166], [4.322, 8.558, 18.506], [5.233, 7.534, 14.608], [5.269, 0.991, 16.223], [5.574, 2.353, 13.533], [0.391, 3.672, 16.842], [10.208, 5.974, 16.629], [2.394, 2.356, 18.649], [4.13, 2.183, 20.619], [6.276, -0.157, 12.477], [0.967, 8.669, 12.388], [2.647, 8.241, 15.38], [9.319, 9.817, 18.398], [6.251, 5.933, 16.321], [7.992, 8.675, 13.702], [1.352, 4.989, 13.19], [5.101, 8.886, 10.68], [1.583, 0.727, 12.556], [9.437, 2.102, 15.722], [6.093, 9.852, 18.298], [8.497, 4.659, 15.557], [7.31, 0.827, 14.584], [9.911, 10.226, 13.825]]}, "notes_on_the_results": {"known_limit": "Where our DFT code holds a lanthanide's 4f shell in the core, it uses pslibrary's PAW files with an added f projector. That projector was set by agreement with VASP, so a repeat in VASP isn't wholly independent. "}, "run_times": ["melt and quench of 2 cells with the learned potential PET-MAD, 64 runs (164 atoms): 2,032 to 6,404 s each on 4 vCPUs (AMD EPYC, Intel Xeon).", "r²SCAN relaxation in our DFT code, 127 runs (164 atoms): 385 to 2,608 s each on 16 vCPUs (AMD EPYC, Intel Xeon).", "HSE06 single point in our DFT code, 4 runs (164 atoms): 927 to 1,540 s each on 16 vCPUs (AMD EPYC)."]}